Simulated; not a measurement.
{"reaction": "SiBr(OMe)3 → SiBr(OMe)2 + OMe", "what": "Loss of OMe from bromotrimethoxysilane as a radical, in the gas", "ligands": {"OMe": "methoxo"}, "about": "Each species is calculated as one uncharged molecule in vacuum, in its lowest form found, whatever its form in a real solid, liquid or vapour. Molecules are chosen to fill series, and some have never been made.", "series": ["Loss of OMe from MBr(OMe)3 as a radical, in the gas", "Loss of X from SiBrX3 as a radical, in the gas", "Loss of OMe from Si(OMe)3Z as a radical, in the gas"], "method": {"program": "The DFT code, in Gaussian basis sets, with all electrons and scalar relativity (X2C).", "structures": "Shapes, conformers and spins were searched with the learned potential OrbMol-v2. The lowest few of each spin were then relaxed in PBE0-D3(BJ), which also gave the harmonic vibrations. That used x2c-TZVPPall on C and H, and the energies' basis on other atoms.", "energies": "Single points on those structures, each with a search for lower electronic states, in x2c-TZVPPall (quadruple zeta from K on) with added diffuse functions, and with no counterpoise correction. Open shells are unrestricted, and so is a singlet where that lowers it. Each species has the spin that is lowest in ωB97M-V, which is the main method. ωB97M(2) is a double hybrid.", "CCSD(T)": "On restricted Hartree–Fock orbitals, in x2c-TZVPPall, plus MP2's change on going to x2c-QZVPPall with added diffuse functions. Hf to Hg instead have cc-pwCVTZ-PP and cc-pwCVQZ-PP, with core potentials. The valence is correlated, with any shells just under it, and the rest is frozen. It isn't extrapolated to a complete basis.", "thermal_terms": "An ideal gas at 1 bar, of rigid rotors with PBE0-D3(BJ)'s unscaled harmonic vibrations. The entropy of modes under about 100 cm⁻¹ is damped by Grimme's formula. Only one conformer counts, so entropies and free energies of floppy molecules are rough. All the methods share these terms, and the spin–orbit shift.", "charges_and_bond_orders": "Intrinsic charges and spin populations come from the DFT code's own form of intrinsic atomic orbitals, and bond orders are Wiberg–Mayer indices in similar orbitals.", "spin_orbit_coupling": "Only degenerate radicals' first-order lowering is counted, from their PBE0 orbitals, or for a free atom from the DFT code's built-in PBE atom."}, "check_against_measurements": "This reaction counts as unchecked, as the check had too few cases like it. On 36 measured main-group bond enthalpies (nearly all to H, halogens or alkyls, and none of them to Ga or In), ωB97M-V is off by a mean of 10 kJ/mol (3.1%), and passes the marks that were set beforehand.", "check_of_the_search": "Of 139 random reactions that were searched again, with 2.5 times the effort and other random starts, 0 of 263 species and 2 of 32 saddles came out over 4 kJ/mol lower. The largest fall in a barrier was 41 kJ/mol (13%). The reaction enthalpies moved by a mean of 0.1 kJ/mol (0.04%). That leaves out 1 whose repeat hadn't ended.", "products_less_reactants": {"enthalpy_at_298_K_kJ_per_mol": {"ωB97M-V": 505.1, "PBE0-D3(BJ)": 472.5, "r²SCAN-D4": 466.7, "ωB97M(2)": 507.9, "CCSD(T)": 513.3}, "agreement": "The 5 values agree on its sign. They span 47 kJ/mol, or 9% of ωB97M-V's.", "its_parts_kJ_per_mol": {"ωB97M-V electronic energy": 522.7, "spin–orbit shift": -0.8, "PBE0-D3(BJ) zero-point energy": -20.0, "heating to 298 K": 3.1}, "PBE0-D3(BJ)_entropy_at_298_K_J_per_mol_K": 187, "ωB97M-V_Gibbs_energy_at_1_bar_kJ_per_mol": {"298 K": 449, "500 K": 410, "700 K": 372}, "D3(BJ)_dispersion's_part_of_PBE0's_value_kJ_per_mol": 9.8}, "the_broken_bond_in_PBE0-D3(BJ)": {"ligand": "OMe", "distances_Å": {"Si–O": 1.613}, "bond_order": 0.79, "relaxed_force_constant_N_per_m": 516, "ligand's_intrinsic_charge_e": -0.43, "ligand's_Bader_charge_e": -0.81, "electronic_energy_to_part_the_unrelaxed_fragments_kJ_per_mol": 499, "their_relaxation_afterwards_kJ_per_mol": {"the rest": -3, "the ligand": -6}}, "ceilings_on_the_rate": {"method": "A rough ceiling, as no path was searched: the equilibrium constant, times the rate at which the two products would rejoin if every collision of hard spheres 5 Å across did so, and at most kT/h. A barrier to rejoining, a change of spin or the need to line up makes the real rate lower, perhaps by powers of ten. It's the forward rate alone, in the high-pressure limit, so a small molecule at a reactor's pressure can be far slower, and a surface far faster. The rates aren't checked against measurements, and an error of 10 kJ/mol changes one 8-fold at 300 °C. The methods share their entropies, whose error can be tenfold too, and isn't in the spread.", "200 °C": {"log10_of_the_rate_per_s": {"ωB97M-V": -36.0, "PBE0-D3(BJ)": -32.4, "r²SCAN-D4": -31.8, "ωB97M(2)": -36.3, "CCSD(T)": -36.9}, "spread_across_methods_in_powers_of_ten": 5.1, "in_ωB97M-V": {"set_by": "the products' parting", "ΔH_kJ_per_mol": 504, "log10_of_the_prefactor_of_exp(−ΔH/RT)_per_s": 19.7}}, "300 °C": {"log10_of_the_rate_per_s": {"ωB97M-V": -26.3, "PBE0-D3(BJ)": -23.3, "r²SCAN-D4": -22.8, "ωB97M(2)": -26.5, "CCSD(T)": -27.0}, "spread_across_methods_in_powers_of_ten": 4.2, "in_ωB97M-V": {"set_by": "the products' parting", "ΔH_kJ_per_mol": 504, "log10_of_the_prefactor_of_exp(−ΔH/RT)_per_s": 19.6}}, "400 °C": {"log10_of_the_rate_per_s": {"ωB97M-V": -19.5, "PBE0-D3(BJ)": -16.9, "r²SCAN-D4": -16.5, "ωB97M(2)": -19.7, "CCSD(T)": -20.1}, "spread_across_methods_in_powers_of_ten": 3.6, "in_ωB97M-V": {"set_by": "the products' parting", "ΔH_kJ_per_mol": 503, "log10_of_the_prefactor_of_exp(−ΔH/RT)_per_s": 19.6}}}, "species": [{"species": "SiBr(OMe)3", "name": "bromotrimethoxysilane", "formula": "C3H9BrO3Si", "spin": "singlet", "starts_relaxed": {"by the learned potential": 32, "by DFT, until clearly higher": 1}, "in_PBE0-D3(BJ)": {"bonds_to_the_centre": [{"ligand": "Br", "count": 1, "distances_Å": {"Si–Br": 2.23}, "bond_order": 0.84, "relaxed_force_constant_N_per_m": 208, "ligand's_intrinsic_charge_e": -0.33}, {"ligand": "OMe", "count": 3, "distances_Å": {"Si–O": 1.613}, "bond_order": 0.79, "relaxed_force_constant_N_per_m": 516, "ligand's_intrinsic_charge_e": -0.43}], "angles_degrees": {"Br–Si–O": [109], "O–Si–O": [110]}, "centre's_charge_e": {"intrinsic": 1.63, "Bader": 3.16}, "dipole_moment_D": 0.2, "highest_filled_level_eV": -8.3, "orbital_gap_eV": 8.09, "zero_point_energy_kJ_per_mol": 342.8, "entropy_at_298_K_J_per_mol_K": 454, "strongest_harmonic_infrared_bands_[cm⁻¹,km/mol]": [[720, 184], [868, 143], [1157, 628], [1220, 350], [3036, 149]], "atoms_Å": "Si 0.000 0.000 0.000; Br -0.978 -1.539 -1.283; C 1.174 -1.801 1.619; O 0.364 -0.660 1.426; H 0.769 -2.663 1.083; H 2.195 -1.616 1.277; H 1.190 -2.023 2.685; C -2.319 1.140 0.751; O -1.018 1.234 0.208; H -2.768 2.132 0.715; H -2.284 0.802 1.789; H -2.937 0.449 0.171; C 1.411 1.081 -2.020; O 1.345 0.513 -0.728; H 2.459 1.280 -2.244; H 1.012 0.393 -2.771; H 0.853 2.019 -2.063"}}, {"species": "SiBr(OMe)2", "name": "bromodimethoxosilicon", "formula": "C2H6BrO2Si", "spin": "doublet", "⟨S²⟩_in_ωB97M-V": 0.752, "starts_relaxed": {"by the learned potential": 32, "by DFT, until clearly higher": 3}, "in_PBE0-D3(BJ)": {"bonds_to_the_centre": [{"ligand": "Br", "count": 1, "distances_Å": {"Si–Br": 2.255}, "bond_order": 0.91, "relaxed_force_constant_N_per_m": 181, "ligand's_intrinsic_charge_e": -0.3}, {"ligand": "OMe", "count": 2, "distances_Å": {"Si–O": 1.625}, "bond_order": 0.86, "relaxed_force_constant_N_per_m": 472, "ligand's_intrinsic_charge_e": -0.41}], "angles_degrees": {"Br–Si–O": [111], "O–Si–O": [104]}, "centre's_charge_e": {"intrinsic": 1.12, "Bader": 2.29}, "centre's_intrinsic_spin_population": 0.7, "dipole_moment_D": 0.73, "highest_filled_level_eV": -6.13, "orbital_gap_eV": 3.59, "zero_point_energy_kJ_per_mol": 227.3, "entropy_at_298_K_J_per_mol_K": 407, "strongest_harmonic_infrared_bands_[cm⁻¹,km/mol]": [[410, 89], [759, 140], [1140, 468], [1208, 167], [3036, 113]], "atoms_Å": "Si 0.000 0.000 0.000; Br -0.256 2.159 -0.597; C 0.331 -0.891 -2.535; O 0.739 -0.835 -1.183; H 0.250 0.111 -2.963; H -0.629 -1.403 -2.638; H 1.089 -1.451 -3.083; C 0.878 0.566 2.498; O 1.006 -0.125 1.271; H 0.835 1.646 2.338; H 1.755 0.330 3.099; H -0.017 0.249 3.039"}}, {"species": "OMe", "name": "methoxyl radical", "formula": "CH3O", "smiles": "C[O]", "spin": "doublet", "⟨S²⟩_in_ωB97M-V": 0.754}], "run_times": ["search over shapes, conformers and spins, with the learned potential OrbMol-v2, 3 runs (5 to 17 atoms): 16 to 64 s each on 4 vCPUs (AMD EPYC).", "PBE0-D3(BJ) relaxations and vibrations, in the DFT code (17 atoms): 141 s on 8 vCPUs (AMD EPYC).", "single points in four functionals, with PBE0's charges and bond orders, in the DFT code (17 atoms): 85 s on 8 vCPUs (AMD EPYC).", "PBE0-D3(BJ) relaxations and vibrations, in the DFT code, 2 runs (5 to 12 atoms): 26 to 307 s each on 4 vCPUs (AMD EPYC).", "single points in four functionals, with PBE0's charges and bond orders, in the DFT code, 2 runs (5 to 12 atoms): 17 to 76 s each on 4 vCPUs (AMD EPYC).", "CCSD(T) in a triple-zeta basis, and MP2 in a quadruple-zeta one, in the DFT code, 2 runs (12 to 17 atoms): 350 to 396 s each on 16 vCPUs (AMD EPYC).", "CCSD(T) in a triple-zeta basis, and MP2 in a quadruple-zeta one, in the DFT code (5 atoms): 16 s on 4 vCPUs (AMD EPYC).", "PBE0-D3(BJ) single points of the two unrelaxed fragments, in the DFT code (12 atoms): 16 s on 4 vCPUs (AMD EPYC)."]}